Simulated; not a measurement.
{"formula": "Sr4RhTi3O12", "space_group": "C2/m", "property": "electric field gradients and quadrupole couplings", "method": {"name": "r²SCAN", "program": "dft", "known_error": "In our tests on 74 crystals, none a known magnet or with a U, 83 quadrupole couplings lay typically 10% from the measured ones, but small ones can be far off, and in four salts with nearly degenerate d orbitals Fe's Mössbauer splittings were mostly 1.6 to 3 times too large."}, "notes": ["The gradients are for atoms at rest. Vzz is the tensor's principal value of largest size. A coupling is the size of eQVzz/h, for the isotope's tabulated quadrupole moment Q (Stone, IAEA, INDC(NDS)-0833, 2021). A site's number counts its element's sites in the structure's order.", "The gradients are those of the magnetic state, whose order, uneven filling of the orbitals or slight distortion can give a site a gradient or an asymmetry that the structure's symmetry forbids. Where it makes a site's atoms differ, the largest is given. An NQR line leaves out the hyperfine field of that order, which would split it.", "The remaining notes are on the crystal's structure and ground state.", "Without a U, r²SCAN can turn an insulating oxide or halide with moments into a metal.", "r²SCAN can give a metal moments that are too large, or that the real one lacks, and can choose the wrong order."], "caution": "Some of these results are doubtful; see the notes after them.", "values": {"sites": {"Sr": {"Vzz_1e21_V_per_m2": -1.23, "asymmetry": 0.44, "isotope": "87Sr", "quadrupole_coupling_size_MHz": 9.1, "highest_NQR_line_MHz": 1.49}, "Rh": {"Vzz_1e21_V_per_m2": 7.88, "asymmetry": 0.87}, "Ti1": {"Vzz_1e21_V_per_m2": -1.45, "asymmetry": 0.57, "Vzz_axis": "towards a neighbouring O", "isotope": "49Ti", "quadrupole_coupling_size_MHz": 8.64, "highest_NQR_line_MHz": 1.79}, "Ti2": {"Vzz_1e21_V_per_m2": -0.77, "asymmetry": 0.97, "isotope": "49Ti", "quadrupole_coupling_size_MHz": 4.59, "highest_NQR_line_MHz": 0.882}, "Ti3": {"Vzz_1e21_V_per_m2": 0.36, "asymmetry": 0.51, "Vzz_axis": "towards a neighbouring O", "isotope": "49Ti", "quadrupole_coupling_size_MHz": 2.15, "highest_NQR_line_MHz": 0.448}, "O1": {"Vzz_1e21_V_per_m2": 8.38, "asymmetry": 0.35, "isotope": "17O", "quadrupole_coupling_size_MHz": 5.19, "highest_NQR_line_MHz": 1.52}, "O2": {"Vzz_1e21_V_per_m2": 1.66, "asymmetry": 0.22, "isotope": "17O", "quadrupole_coupling_size_MHz": 1.03, "highest_NQR_line_MHz": 0.306}, "O3": {"Vzz_1e21_V_per_m2": 8.72, "asymmetry": 0.17, "isotope": "17O", "quadrupole_coupling_size_MHz": 5.4, "highest_NQR_line_MHz": 1.61}, "O4": {"Vzz_1e21_V_per_m2": 1.55, "asymmetry": 0.01, "isotope": "17O", "quadrupole_coupling_size_MHz": 0.96, "highest_NQR_line_MHz": 0.288}, "O5": {"Vzz_1e21_V_per_m2": 7.93, "asymmetry": 0.14, "isotope": "17O", "quadrupole_coupling_size_MHz": 4.91, "highest_NQR_line_MHz": 1.47}, "O6": {"Vzz_1e21_V_per_m2": 1.81, "asymmetry": 0.31, "isotope": "17O", "quadrupole_coupling_size_MHz": 1.12, "highest_NQR_line_MHz": 0.33}}}, "structure": {"cell": {"a": 7.782, "b": 7.837, "c": 7.823, "beta": 90.02}, "sites": [["Sr", "8j", 0.2497, 0.2501, 0.2517], ["Rh", "2a", 0, 0, 0], ["Ti", "2b", 0, 0.5, 0], ["Ti", "2c", 0, 0, 0.5], ["Ti", "2d", 0, 0.5, 0.5], ["O", "4g", 0, 0.2528, 0], ["O", "4h", 0, 0.2508, 0.5], ["O", "4i", 0.0211, 0, 0.7463], ["O", "4i", 0.2502, 0, 0.4803], ["O", "4i", 0.2507, 0, 0.0209], ["O", "4i", 0.4804, 0, 0.7498]], "relaxed_in": "r²SCAN", "starting_structure": "a guess, made by putting other elements into another crystal's structure, and relaxing or resizing it with learned potentials"}, "ground_state": {"method": "r²SCAN", "program": "dft", "energy_above_hull_meV_per_atom": 3, "magnetic_order": "ferromagnetic"}, "notes_on_the_results": {"notes": ["At Sr, Rh, O1, O2, O3, O4, O5 and O6, a coarser mesh of k-points may change the gradient by up to a quarter, or by 0.04 × 10²¹ V/m² where it is small.", "Where the asymmetry is near 1, Vzz's sign and axis say little.", "The remaining notes are on the crystal's structure and ground state.", "The crystal's relaxation began in space group P-1 with 20 atoms in the primitive cell, and ended within 0.03 Å of the higher symmetry of space group C2/m.", "The ground state's Fermi level lies about 0.6 eV below a gap of about 1.0 eV, with 1 hole between them for every 20 atoms.", "The ground state leaves out spin–orbit coupling, which is strong on Rh, and can change or remove the moments, and with them the order and any gap."]}, "run_times": {"this_property": ["r²SCAN single point with electric field gradients, 2 runs (20 atoms, spin-polarised): 2.2 min (378 k-points) and 4.7 min (768 k-points) on 16 vCPUs (AMD EPYC)."]}}